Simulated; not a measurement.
{"subject": "A step of wet etching: the Si–Si bond of SiF₃–SiH₃, attacked in water by OH⁻ with N(CH₃)₄⁺, with 3 further water molecules", "context": "The cluster is a free molecule that stands for one site of silicon, with no lattice to hold it. The etchant is met in concentrated TMAH. Clusters and etchants are crossed systematically, so this needn't be a workable etch, and one step's rate isn't a film's etch rate.", "cluster_smiles": "F[Si:1](F)(F)[SiH3:2]", "etchant_smiles": "[OH-:3].C[N+](C)(C)C", "numbered_atoms": "1 is the centre, 2 leaves it, and 3 or an atom like it attacks. Protons on N, O, S and halogens are free to move, so the names are of the starting forms.", "total_charge": 0, "method": {"search": "A learned potential (OrbMol-v2), with a correction for the solvent that we fitted to DFT, searched at random for the complexes, intermediates and saddles, with protons passing directly or by way of the other molecules. It kept only paths on which the named etchant breaks the named bond, though a water may bind the centre too, and which leave the cluster's other bonds whole. So an attack by another of the molecules, on another bond or on a capping group may be faster. Most of that search ran on a quicker network that we taught to copy the potential, which then refined the lowest. All structures are closed shells, so no path by way of radicals, or of the solid's own electrons and holes, was searched.", "structures_and_vibrations": "B3LYP-D4 in PySCF, in a C-PCM continuum of water with SMD's radii (but at least 2 Å for metals), then converged the lowest candidates, followed each saddle downhill to both its ends by relaxations in short steps, and gave the vibrations, by differences of its forces. Its basis is def2-SVP on H to F, and def2-TZVP on heavier atoms without the main groups' f functions, with diffuse functions on N, chalcogens and halogens. Every structure, vibration and energy here is from DFT or beyond. ", "energies": "Final energies are single points by PySCF, in the def2-TZVPD basis with density fitting, in SMD's continuum of water at 25 °C, with SMD18's radii for Br and I and at least 2 Å for each metal. Elements past Kr have def2's scalar-relativistic core potentials, and there is no other relativity, no spin–orbit coupling and no counterpoise correction. The second continuum is C-PCM, with 1.2 times the van der Waals radii (1.32 Å for H, and at least 2.4 Å for metals) and no surface tensions. The values in a vacuum are on the same structures. There most ions with two or more negative charges don't bind their last electrons, which only the basis holds in. CCSD(T) is a composite estimate of its basis limit in a vacuum, with ωB97M-V's solvation energy added: Hartree–Fock in quadruple zeta, MP2's correlation extrapolated from triple and quadruple zeta (both by PySCF), and Psi4's DLPNO-CCSD(T) less its local MP2 in triple zeta, with its normal cut-offs, but for a tight one on pairs and looser ones on triples. The bases are jun-cc-pV(n+d)Z for H, B to F and Al to Cl, cc-pwCVnZ for the d block, and aug-cc-pwCVnZ less its highest diffuse shell for the heavier p block, with core potentials from Cu on. The d block's outer cores and the heavier p block's d shells are correlated, and other cores are frozen. On 14 small reactions of ours, the local approximation was 0.014 eV (0.6% of their mean size) from canonical CCSD(T) on average, and at most 0.04 eV (3%), and bound every complex a little too weakly.", "charges_and_bond_orders": "Charges, Wiberg's bond orders (both in intrinsic atomic orbitals) and frontier levels are ωB97M-V's in SMD. Atoms are numbered by their lines in that point's own structure, and angles are in degrees.", "free_energies": "A free energy adds to each method's energy the zero-point and thermal terms of a rigid rotor and harmonic oscillator, with Grimme's free-rotor entropy for soft modes, at 1 mol/L. Each state is the lowest arrangement that was found for it, with no symmetry number or entropy of conformers, so values are for one bond. Changes of conformer and of hydrogen bonds, the moves of protons away from an intermediate's centre or within the reactants' and products' complexes, and a metal's uptake of water are all taken to be fast.", "barriers_and_rates": "The barrier is the largest rise in free energy along the path, from the separate reactants, their complex, or any intermediate that is reached before that rise's top. B3LYP-D4, with estimated thermal terms, judges which minima off the path are so reached. But where such a minimum seemed deep enough to raise the barrier, and its way in lay within about 30 kJ/mol of that top, ωB97M-V at 25 °C settles it for all methods. Every method's barrier is along the path that is lowest by ωB97M-V, which needn't be its own lowest. Rates are Eyring's, with no tunnelling or recrossing. The continuum is that of pure water at 25 °C at every temperature, which is a rough stand-in for a hot or concentrated bath, and its own entropy is counted in the energy. Bringing molecules together costs a gas's entropy here, so a barrier from the separate reactants probably grows too fast with temperature, by roughly 15 kJ/mol in 100 K, and these rates give no reliable activation energy."}, "known_errors": "These calculations missed their check against measurements, in every method. On 31 measured rates of molecules in water, ωB97M-V's barriers are 13 kJ/mol (17%) off on average, which is over a hundredfold in rate. It orders 49 of 53 clearly different pairs of molecules' rates rightly, but its differences are about as far off as the measured ones are large. Against 19 etch rates of Si, Ge and their compounds, each taken as one site's barrier, it's 27 kJ/mol (30%) off, and orders only 16 of 21 clear pairs rightly, so it doesn't predict selectivities. Its 22 activation energies are 30 kJ/mol (51%) too low on average. No molecule tested an oxidation, fluoride's attack on Si, or any bond of Si or Ge but Si–O, and nothing tested HfO₂, ZrO₂, a low-k film or any III–V compound but AlN. For Si–Si and Si–H bonds, ωB97M-V's barriers are 4 kJ/mol (5%) off on average against five etch rates of silicon, in baths with no oxidant. Water's own path also runs in such a bath, so a barrier above water's doesn't mean that this etchant slows the step. In our own tests, three new searches in place of the one, with an earlier and less thorough way of following them up, moved 102 barriers by 4 kJ/mol (6%) on average, 13 of them by over 10, and by at most 26. Converging and vibrating the structures again in a triple-zeta basis on every atom moved 21 smaller cases' barriers by 1.2 kJ/mol (1.4%) on average, and by at most 4. The forces leave out the grid's response. Adding it, on a finer grid, moved 34 structures' free energies by 0.3 kJ/mol on average (0.4% of a typical barrier), and by at most 3.", "separate_reactants": {"about": "The zero of every level is the cluster alone at 1 mol/L, and the etchant together with its waters at 1 mol/L, each in the continuum. That leaves out the coming together of C₄H₁₂N⁺ and OH⁻ from a dilute bath, whose free energy is +6 kJ/mol by ωB97M-V at 1 mol/L, from three waters round each.", "cluster": {"centre": "Si2", "centre's_charge": 1.7, "centre's_neighbours": [{"atoms": "Si2–Si5", "group": "SiH₃, which leaves", "length_ang": 2.333, "bond_order": 0.93, "charge": 0.36}, {"atoms": "Si2–F1", "group": "F", "length_ang": 1.603, "bond_order": 0.65, "charge": -0.58, "hydrogen_bonds_accepted": 0, "angle_from_the_leaving_atom": 114}, {"atoms": "Si2–F3", "group": "F", "length_ang": 1.603, "bond_order": 0.65, "charge": -0.58, "hydrogen_bonds_accepted": 0, "angle_from_the_leaving_atom": 114}, {"atoms": "Si2–F4", "group": "F", "length_ang": 1.603, "bond_order": 0.65, "charge": -0.58, "hydrogen_bonds_accepted": 0, "angle_from_the_leaving_atom": 114}], "highest_filled_eV": -11.341, "lowest_empty_eV": 0.839}, "etchant_with_its_waters": {"molecules": "C₄H₁₂N⁺ + OH⁻ + 3 H₂O", "highest_filled_eV": -9.823}}, "mechanism": "associative: the centre takes a new group, and the bond breaks afterwards", "lowest_path_found": [{"point": "the reactants' complex", "molecules": "Si₂H₃F₃ + C₄H₁₂N⁺ + OH⁻ + 3 H₂O", "free_energy_at_25_C_kJ_per_mol": {"ωB97M-V": 28.1, "PBE0-D3(BJ)": 28.7, "r²SCAN-D4": 26.4, "LC-ωPBE-D3(BJ)": 28.6, "ωB97M-V in C-PCM": 34.4}, "energy_without_thermal_terms_by_ωB97M-V_kJ_per_mol": -22.3, "centre": "Si2", "centre's_charge": 1.68, "centre's_neighbours": [{"atoms": "Si2–Si5", "group": "SiH₃, which leaves", "length_ang": 2.335, "bond_order": 0.93, "charge": 0.35}, {"atoms": "Si2–F1", "group": "F", "length_ang": 1.602, "bond_order": 0.65, "charge": -0.57, "hydrogen_bonds_accepted": 0, "angle_from_the_leaving_atom": 116}, {"atoms": "Si2–F3", "group": "F", "length_ang": 1.604, "bond_order": 0.64, "charge": -0.57, "hydrogen_bonds_accepted": 0, "angle_from_the_leaving_atom": 114}, {"atoms": "Si2–F4", "group": "F", "length_ang": 1.605, "bond_order": 0.65, "charge": -0.57, "hydrogen_bonds_accepted": 0, "angle_from_the_leaving_atom": 112}]}, {"point": "held point 1", "what": "No lower saddle was found for this part, in which Si2–O6 forms and H18 moves from O6 to O13. In its place this is the structure relaxed with Si2–O6 held apart, from which DFT falls to the bonded side when it's let go.", "force_left_on_that_bond_eV_per_ang": 0.14, "free_energy_at_25_C_kJ_per_mol": {"ωB97M-V": 33.0, "PBE0-D3(BJ)": 35.0, "r²SCAN-D4": 32.8, "LC-ωPBE-D3(BJ)": 35.9, "ωB97M-V in C-PCM": 33.7}, "energy_without_thermal_terms_by_ωB97M-V_kJ_per_mol": -22.6, "centre": "Si2", "centre's_charge": 1.67, "centre's_neighbours": [{"atoms": "Si2–Si5", "group": "SiH₃, which leaves", "length_ang": 2.335, "bond_order": 0.93, "charge": 0.36}, {"atoms": "Si2–F1", "group": "F", "length_ang": 1.602, "bond_order": 0.65, "charge": -0.57, "hydrogen_bonds_accepted": 0, "angle_from_the_leaving_atom": 115}, {"atoms": "Si2–F3", "group": "F", "length_ang": 1.606, "bond_order": 0.64, "charge": -0.57, "hydrogen_bonds_accepted": 0, "angle_from_the_leaving_atom": 115}, {"atoms": "Si2–F4", "group": "F", "length_ang": 1.606, "bond_order": 0.64, "charge": -0.58, "hydrogen_bonds_accepted": 0, "angle_from_the_leaving_atom": 112}, {"atoms": "Si2–O6", "group": "OH₂", "length_ang": 3.365, "bond_order": 0, "charge": -0.86, "hydrogen_bonds_accepted": 0, "angle_from_the_leaving_atom": 65}]}, {"point": "intermediate 1", "what": "an adduct", "molecules": "Si₂H₄OF₃⁻ + C₄H₁₂N⁺ + 3 H₂O", "free_energy_at_25_C_kJ_per_mol": {"ωB97M-V": -77.6, "PBE0-D3(BJ)": -70.0, "r²SCAN-D4": -72.6, "LC-ωPBE-D3(BJ)": -75.0, "ωB97M-V in C-PCM": -89.4}, "energy_without_thermal_terms_by_ωB97M-V_kJ_per_mol": -146.0, "centre": "Si2", "centre's_charge": 1.65, "centre's_neighbours": [{"atoms": "Si2–Si5", "group": "SiH₃, which leaves", "length_ang": 2.354, "bond_order": 0.87, "charge": 0.24}, {"atoms": "Si2–F1", "group": "F", "length_ang": 1.736, "bond_order": 0.47, "charge": -0.67, "hydrogen_bonds_accepted": 0, "angle_from_the_leaving_atom": 91}, {"atoms": "Si2–F3", "group": "F", "length_ang": 1.728, "bond_order": 0.47, "charge": -0.66, "hydrogen_bonds_accepted": 0, "angle_from_the_leaving_atom": 89}, {"atoms": "Si2–F4", "group": "F", "length_ang": 1.657, "bond_order": 0.58, "charge": -0.61, "hydrogen_bonds_accepted": 0, "angle_from_the_leaving_atom": 119}, {"atoms": "Si2–O6", "group": "OH", "length_ang": 1.668, "bond_order": 0.7, "charge": -0.89, "hydrogen_bonds_accepted": 1, "angle_from_the_leaving_atom": 126}]}, {"point": "saddle 1", "what": "Between the two ends of its descents, Si2–Si5 breaks.", "unstable_mode_per_cm": "116i", "that_mode_mostly_changes": ["Si2–Si5"], "free_energy_at_25_C_kJ_per_mol": {"ωB97M-V": -2.0, "PBE0-D3(BJ)": 5.5, "r²SCAN-D4": -0.4, "LC-ωPBE-D3(BJ)": 19.0, "ωB97M-V in C-PCM": -12.8}, "energy_without_thermal_terms_by_ωB97M-V_kJ_per_mol": -63.8, "centre": "Si2", "centre's_charge": 2.04, "centre's_neighbours": [{"atoms": "Si2–Si5", "group": "SiH₃, which leaves", "length_ang": 3.326, "bond_order": 0.16, "charge": -0.28}, {"atoms": "Si2–F1", "group": "F", "length_ang": 1.598, "bond_order": 0.63, "charge": -0.57, "hydrogen_bonds_accepted": 0, "angle_from_the_leaving_atom": 69}, {"atoms": "Si2–F3", "group": "F", "length_ang": 1.597, "bond_order": 0.64, "charge": -0.57, "hydrogen_bonds_accepted": 0, "angle_from_the_leaving_atom": 81}, {"atoms": "Si2–F4", "group": "F", "length_ang": 1.615, "bond_order": 0.61, "charge": -0.59, "hydrogen_bonds_accepted": 0, "angle_from_the_leaving_atom": 168}, {"atoms": "Si2–O6", "group": "OH", "length_ang": 1.587, "bond_order": 0.86, "charge": -0.93, "hydrogen_bonds_accepted": 0, "angle_from_the_leaving_atom": 87}]}, {"point": "intermediate 2", "what": "an intermediate with the bond broken and a new group on the centre", "molecules": "SiHOF₃ + C₄H₁₂N⁺ + SiH₃⁻ + 3 H₂O", "free_energy_at_25_C_kJ_per_mol": {"ωB97M-V": -24.2, "PBE0-D3(BJ)": -20.5, "r²SCAN-D4": -27.9, "LC-ωPBE-D3(BJ)": -3.9, "ωB97M-V in C-PCM": -36.9}, "energy_without_thermal_terms_by_ωB97M-V_kJ_per_mol": -76.1, "centre": "Si2", "centre's_charge": 2.11, "centre's_neighbours": [{"atoms": "Si2–Si5", "group": "SiH₃, which leaves", "length_ang": 4.39, "bond_order": 0, "charge": -0.3}, {"atoms": "Si2–F1", "group": "F", "length_ang": 1.594, "bond_order": 0.65, "charge": -0.57, "hydrogen_bonds_accepted": 0, "angle_from_the_leaving_atom": 67}, {"atoms": "Si2–F3", "group": "F", "length_ang": 1.594, "bond_order": 0.65, "charge": -0.58, "hydrogen_bonds_accepted": 0, "angle_from_the_leaving_atom": 170}, {"atoms": "Si2–F4", "group": "F", "length_ang": 1.593, "bond_order": 0.64, "charge": -0.57, "hydrogen_bonds_accepted": 0, "angle_from_the_leaving_atom": 72}, {"atoms": "Si2–O14", "group": "OH", "length_ang": 1.573, "bond_order": 0.9, "charge": -0.96, "hydrogen_bonds_accepted": 1, "angle_from_the_leaving_atom": 79}]}, {"point": "saddle 2", "what": "Between the two ends of its descents, H32 moves from O12 to Si5 and H35 moves from O14 to O12.", "unstable_mode_per_cm": "1102i", "that_mode_mostly_changes": ["O12–H32", "Si5–H32"], "free_energy_at_25_C_kJ_per_mol": {"ωB97M-V": -12.9, "PBE0-D3(BJ)": -14.5, "r²SCAN-D4": -24.8, "LC-ωPBE-D3(BJ)": 0.9, "ωB97M-V in C-PCM": -22.1}, "energy_without_thermal_terms_by_ωB97M-V_kJ_per_mol": -54.7, "centre": "Si2", "centre's_charge": 2.1, "centre's_neighbours": [{"atoms": "Si2–Si5", "group": "SiH₃, which leaves", "length_ang": 4.927, "bond_order": 0, "charge": -0.09}, {"atoms": "Si2–F1", "group": "F", "length_ang": 1.602, "bond_order": 0.62, "charge": -0.57, "hydrogen_bonds_accepted": 1, "angle_from_the_leaving_atom": 115}, {"atoms": "Si2–F3", "group": "F", "length_ang": 1.594, "bond_order": 0.65, "charge": -0.58, "hydrogen_bonds_accepted": 0, "angle_from_the_leaving_atom": 138}, {"atoms": "Si2–F4", "group": "F", "length_ang": 1.595, "bond_order": 0.64, "charge": -0.58, "hydrogen_bonds_accepted": 0, "angle_from_the_leaving_atom": 53}, {"atoms": "Si2–O14", "group": "OH", "length_ang": 1.565, "bond_order": 0.94, "charge": -0.98, "hydrogen_bonds_accepted": 0, "angle_from_the_leaving_atom": 64}], "other_changing_bonds": [{"atoms": "Si5–H32", "length_ang": 1.916, "bond_order": 0.48}, {"atoms": "O12–H32", "length_ang": 1.178, "bond_order": 0.46}, {"atoms": "O12–H35", "length_ang": 1.332, "bond_order": 0.32}, {"atoms": "O14–H35", "length_ang": 1.107, "bond_order": 0.52}]}, {"point": "the products' complex", "molecules": "SiH₂O₂F₃⁻ + C₄H₁₂N⁺ + SiH₄ + 2 H₂O", "free_energy_at_25_C_kJ_per_mol": {"ωB97M-V": -190.2, "PBE0-D3(BJ)": -164.8, "r²SCAN-D4": -178.0, "LC-ωPBE-D3(BJ)": -177.8, "ωB97M-V in C-PCM": -194.5}, "energy_without_thermal_terms_by_ωB97M-V_kJ_per_mol": -252.4, "centre": "Si2", "centre's_charge": 2.0, "centre's_neighbours": [{"atoms": "Si2–Si5", "group": "SiH₄, which leaves", "length_ang": 7.645, "bond_order": 0, "charge": 0.57}, {"atoms": "Si2–F1", "group": "F", "length_ang": 1.643, "bond_order": 0.59, "charge": -0.61, "hydrogen_bonds_accepted": 0}, {"atoms": "Si2–F3", "group": "F", "length_ang": 1.688, "bond_order": 0.51, "charge": -0.65, "hydrogen_bonds_accepted": 0}, {"atoms": "Si2–F4", "group": "F", "length_ang": 1.718, "bond_order": 0.49, "charge": -0.65, "hydrogen_bonds_accepted": 0}, {"atoms": "Si2–O13", "group": "OH", "length_ang": 1.678, "bond_order": 0.68, "charge": -0.89, "hydrogen_bonds_accepted": 1}, {"atoms": "Si2–O14", "group": "OH", "length_ang": 1.675, "bond_order": 0.69, "charge": -0.89, "hydrogen_bonds_accepted": 1}], "imaginary_modes_counted_as_real_per_cm": ["32i", "8i"]}], "barrier": {"at_25_C_kJ_per_mol": {"ωB97M-V": 75.7, "PBE0-D3(BJ)": 75.5, "r²SCAN-D4": 72.2, "LC-ωPBE-D3(BJ)": 94.0, "ωB97M-V in C-PCM": 76.7}, "range_over_the_methods_kJ_per_mol": 21.8, "that_range_as_percent_of_ωB97M-V's_barrier": 29, "by_ωB97M-V_it_runs": "from intermediate 1 to saddle 1", "its_parts_by_ωB97M-V_kJ_per_mol": {"energy_in_a_vacuum": 76.9, "the_continuum": 5.3, "zero_point_energy": -7.5, "thermal_enthalpy": -0.9, "minus_T_times_entropy": 1.8}, "the_same_rise_by_the_structures'_B3LYP-D4_kJ_per_mol": 92.3}, "rates": [{"celsius": 25, "barrier_by_ωB97M-V_kJ_per_mol": 75.7, "log10_of_the_rate_per_second_with_1_mol_per_L_of_etchant_with_its_parts_together": {"ωB97M-V": -0.5, "PBE0-D3(BJ)": -0.4, "r²SCAN-D4": 0.2, "LC-ωPBE-D3(BJ)": -3.7, "ωB97M-V in C-PCM": -0.6}}, {"celsius": 80, "barrier_by_ωB97M-V_kJ_per_mol": 75.9, "log10_of_the_rate_per_second_with_1_mol_per_L_of_etchant_with_its_parts_together": {"ωB97M-V": 1.6, "PBE0-D3(BJ)": 1.7, "r²SCAN-D4": 2.2, "LC-ωPBE-D3(BJ)": -1.1, "ωB97M-V in C-PCM": 1.5}}], "another_path": {"mechanism": "associative: the centre takes a new group, and the bond breaks afterwards", "points": ["the reactants' complex", {"point": "held point 2", "what": "No lower saddle was found for this part, in which Si2–O6 forms. In its place this is the structure relaxed with Si2–O6 held apart, from which DFT falls to the bonded side when it's let go.", "force_left_on_that_bond_eV_per_ang": 0.12, "free_energy_at_25_C_kJ_per_mol": {"ωB97M-V": 38.6, "PBE0-D3(BJ)": 40.0, "r²SCAN-D4": 35.5, "LC-ωPBE-D3(BJ)": 41.1, "ωB97M-V in C-PCM": 44.0}, "energy_without_thermal_terms_by_ωB97M-V_kJ_per_mol": -22.8, "centre": "Si2", "centre's_charge": 1.67, "centre's_neighbours": [{"atoms": "Si2–Si5", "group": "SiH₃, which leaves", "length_ang": 2.335, "bond_order": 0.93, "charge": 0.36}, {"atoms": "Si2–F1", "group": "F", "length_ang": 1.602, "bond_order": 0.64, "charge": -0.57, "hydrogen_bonds_accepted": 0, "angle_from_the_leaving_atom": 115}, {"atoms": "Si2–F3", "group": "F", "length_ang": 1.607, "bond_order": 0.64, "charge": -0.58, "hydrogen_bonds_accepted": 0, "angle_from_the_leaving_atom": 112}, {"atoms": "Si2–F4", "group": "F", "length_ang": 1.604, "bond_order": 0.65, "charge": -0.57, "hydrogen_bonds_accepted": 0, "angle_from_the_leaving_atom": 115}, {"atoms": "Si2–O6", "group": "OH₂", "length_ang": 3.366, "bond_order": 0, "charge": -0.85, "hydrogen_bonds_accepted": 0, "angle_from_the_leaving_atom": 65}]}, {"point": "intermediate 3", "what": "an adduct", "molecules": "Si₂H₅OF₃ + C₄H₁₂N⁺ + OH⁻ + 2 H₂O", "free_energy_at_25_C_kJ_per_mol": {"ωB97M-V": 18.1, "PBE0-D3(BJ)": 13.1, "r²SCAN-D4": 7.5, "LC-ωPBE-D3(BJ)": 15.0, "ωB97M-V in C-PCM": 9.1}, "energy_without_thermal_terms_by_ωB97M-V_kJ_per_mol": -47.6, "centre": "Si2", "centre's_charge": 1.65, "centre's_neighbours": [{"atoms": "Si2–Si5", "group": "SiH₃, which leaves", "length_ang": 2.346, "bond_order": 0.9, "charge": 0.28}, {"atoms": "Si2–F1", "group": "F", "length_ang": 1.64, "bond_order": 0.59, "charge": -0.6, "hydrogen_bonds_accepted": 0, "angle_from_the_leaving_atom": 123}, {"atoms": "Si2–F3", "group": "F", "length_ang": 1.697, "bond_order": 0.52, "charge": -0.64, "hydrogen_bonds_accepted": 0, "angle_from_the_leaving_atom": 92}, {"atoms": "Si2–F4", "group": "F", "length_ang": 1.641, "bond_order": 0.59, "charge": -0.6, "hydrogen_bonds_accepted": 0, "angle_from_the_leaving_atom": 124}, {"atoms": "Si2–O6", "group": "OH₂", "length_ang": 1.852, "bond_order": 0.44, "charge": -0.75, "hydrogen_bonds_accepted": 0, "angle_from_the_leaving_atom": 90}]}, {"point": "saddle 3", "what": "Between the two ends of its descents, H18 moves from O6 to O12 and H34 moves from O12 to O13.", "unstable_mode_per_cm": "281i", "that_mode_mostly_changes": ["O13–H34", "O12–H34"], "free_energy_at_25_C_kJ_per_mol": {"ωB97M-V": 15.4, "PBE0-D3(BJ)": 10.1, "r²SCAN-D4": 3.2, "LC-ωPBE-D3(BJ)": 12.0, "ωB97M-V in C-PCM": 4.5}, "energy_without_thermal_terms_by_ωB97M-V_kJ_per_mol": -46.6, "note": "By ωB97M-V, with the thermal terms, it lies under a neighbouring minimum, and so is no barrier from that side.", "centre": "Si2", "centre's_charge": 1.65, "centre's_neighbours": [{"atoms": "Si2–Si5", "group": "SiH₃, which leaves", "length_ang": 2.347, "bond_order": 0.9, "charge": 0.28}, {"atoms": "Si2–F1", "group": "F", "length_ang": 1.642, "bond_order": 0.59, "charge": -0.6, "hydrogen_bonds_accepted": 0, "angle_from_the_leaving_atom": 124}, {"atoms": "Si2–F3", "group": "F", "length_ang": 1.699, "bond_order": 0.51, "charge": -0.64, "hydrogen_bonds_accepted": 0, "angle_from_the_leaving_atom": 92}, {"atoms": "Si2–F4", "group": "F", "length_ang": 1.641, "bond_order": 0.59, "charge": -0.6, "hydrogen_bonds_accepted": 0, "angle_from_the_leaving_atom": 123}, {"atoms": "Si2–O6", "group": "OH₂", "length_ang": 1.844, "bond_order": 0.45, "charge": -0.75, "hydrogen_bonds_accepted": 0, "angle_from_the_leaving_atom": 90}], "other_changing_bonds": [{"atoms": "O6–H18", "length_ang": 1.054, "bond_order": 0.6}, {"atoms": "O12–H18", "length_ang": 1.457, "bond_order": 0.24}, {"atoms": "O12–H34", "length_ang": 1.108, "bond_order": 0.54}, {"atoms": "O13–H34", "length_ang": 1.356, "bond_order": 0.32}]}, "intermediate 1", "saddle 1", "intermediate 2", "saddle 2", "the products' complex"], "barrier_at_25_C_kJ_per_mol": {"ωB97M-V": 75.7, "PBE0-D3(BJ)": 75.5, "r²SCAN-D4": 72.2, "LC-ωPBE-D3(BJ)": 94.0, "ωB97M-V in C-PCM": 76.7}}, "net_reaction": {"about": "That bond's reaction with the neutral reagent, between separate molecules in the continuum with no explicit water, each at 1 mol/L but for water, which is pure. Against eight measured equilibria, ωB97M-V's net reactions are 28 kJ/mol (109%) too favourable for the four in which HF replaces a borate's OH, and 6 (47%) off on average for the rest.", "smiles": "F[Si](F)(F)[SiH3] + O >> O[Si](F)(F)F + [SiH4]", "free_energy_at_25_C_kJ_per_mol": {"ωB97M-V": -119.7, "PBE0-D3(BJ)": -102.6, "r²SCAN-D4": -118.1, "LC-ωPBE-D3(BJ)": -106.5, "CCSD(T)": -119.0, "ωB97M-V in C-PCM": -124.4}, "energy_without_thermal_terms_by_ωB97M-V_kJ_per_mol": -105.2}, "other_saddles_or_held_points": {"about": "These are the structures' own B3LYP-D4 energies, with no thermal terms, above the reactants' complex. None is on the paths above.", "list": [{"between": ["intermediate 1", "an adduct"], "is_a_saddle": true, "energy_kJ_per_mol": -78.2, "changing_bonds_ang": ["Si–O 2.79"]}, {"between": ["the products' complex", "an intermediate with the bond broken and a new group on the centre"], "is_a_saddle": true, "energy_kJ_per_mol": -52.8, "changing_bonds_ang": ["Si–H 2.18", "O–H 1.16", "O–H 1.05", "O–H 1.26"]}, {"between": ["the products' complex", "intermediate 1"], "is_a_saddle": true, "energy_kJ_per_mol": -13.6, "changing_bonds_ang": ["Si–Si 3.28", "Si–H 2.41"]}, {"between": ["an intermediate with the bond broken and a new group on the centre", "an adduct"], "is_a_saddle": true, "energy_kJ_per_mol": -10.2, "changing_bonds_ang": ["Si–Si 3.36"]}]}, "starts_in_the_search": 6948, "series": ["Si–SiH₃, with F or SiH₃ on the centre, in which what changes is the number of SiH₃ groups on the centre", "Si–SiH₃, with H or F on the centre, in which what changes is the number of F groups on the centre", "Si–SiH₃, with OH or F on the centre, in which what changes is the number of F groups on the centre", "MF₃–M′H₃, in which what changes is the elements M and M′", "SiF₃ bound to a larger piece of Si or SiGe, in which what changes is the group that leaves", "SiF₃ bound to a substituted Si, in which what changes is the group that leaves", "SiF₃ bound to a dopant, in which what changes is the group that leaves", "SiF₃–SiH₃ with each etchant"], "structures_ang": {"the separate cluster": ["F 1.771 1.424 -0.032", "Si 0.214 1.066 0.100", "F -0.516 1.972 -1.004", "F -0.239 1.682 1.509", "Si -0.243 -1.211 -0.113", "H 0.232 -1.633 -1.451", "H 0.488 -1.914 0.967", "H -1.707 -1.386 0.023"], "the reactants' complex": ["F -1.325 -3.718 1.089", "Si -1.507 -3.160 -0.402", "F -2.421 -1.851 -0.250", "F -2.463 -4.235 -1.115", "Si 0.463 -2.828 -1.610", "O -1.828 -0.309 2.440", "C -1.099 1.044 -1.073", "N -0.065 2.127 -1.022", "C -0.470 3.250 -1.929", "C 1.257 1.579 -1.469", "C 0.053 2.636 0.384", "O 1.696 -3.309 1.887", "O 0.624 -0.938 1.818", "O 1.824 0.587 3.561", "H 1.207 -1.688 -1.041", "H 0.042 -2.548 -3.003", "H 1.238 -4.088 -1.535", "H -2.382 -0.603 1.704", "H -1.151 0.656 -2.098", "H -2.064 1.468 -0.772", "H -0.803 0.252 -0.379", "H -0.556 2.858 -2.950", "H -1.435 3.643 -1.588", "H 0.299 4.030 -1.883", "H 1.153 1.216 -2.498", "H 2.002 2.382 -1.418", "H 1.536 0.755 -0.803", "H -0.923 3.027 0.694", "H 0.353 1.803 1.030", "H 0.809 3.430 0.404", "H 1.259 -2.389 1.852", "H -0.881 -0.558 2.163", "H 1.375 -0.022 2.879", "H 0.834 -0.571 0.948", "H 2.391 0.002 4.083", "H 0.956 -3.933 1.900"], "held point 1": ["F -0.156 3.751 -1.544", "Si 0.687 2.482 -2.040", "F 1.192 1.758 -0.699", "F 2.025 3.120 -2.659", "Si -0.411 1.077 -3.548", "O -2.309 1.371 -0.985", "C 0.796 -3.311 0.787", "N 0.843 -1.864 0.398", "C 1.416 -1.061 1.527", "C 1.706 -1.703 -0.818", "C -0.543 -1.380 0.096", "O 0.557 2.632 2.146", "O -1.876 1.901 1.528", "O -2.176 -0.088 3.198", "H 0.467 0.984 -4.741", "H -1.701 1.698 -3.917", "H -0.574 -0.255 -2.934", "H -2.150 1.603 -0.004", "H 1.817 -3.647 1.003", "H 0.164 -3.411 1.678", "H 0.374 -3.882 -0.048", "H 0.780 -1.199 2.409", "H 2.432 -1.419 1.728", "H 1.430 -0.006 1.231", "H 1.734 -0.642 -1.086", "H 2.713 -2.065 -0.580", "H 1.270 -2.291 -1.634", "H -0.943 -1.965 -0.740", "H -1.161 -1.515 0.991", "H -0.491 -0.320 -0.171", "H 1.087 2.405 1.369", "H -0.389 2.358 1.894", "H -2.746 2.151 -1.353", "H -2.471 2.614 1.801", "H -2.059 0.686 2.547", "H -1.334 -0.564 3.170"], "intermediate 1": ["F -1.814 -2.835 0.945", "Si -2.603 -1.526 0.123", "F -3.446 -0.261 -0.697", "F -4.022 -1.957 0.861", "Si -2.058 -2.467 -1.965", "O -1.699 -0.389 0.942", "C 1.775 1.184 0.289", "N 1.635 0.477 -1.026", "C 2.814 0.795 -1.895", "C 0.377 0.932 -1.704", "C 1.570 -1.002 -0.792", "O -1.628 2.266 1.307", "O 0.067 1.816 3.427", "O 0.178 -0.880 2.873", "H -0.904 -3.408 -1.930", "H -3.221 -3.246 -2.487", "H -1.752 -1.438 -2.998", "H -1.748 1.301 1.104", "H 0.905 0.943 0.907", "H 1.822 2.263 0.100", "H 2.696 0.839 0.773", "H 3.723 0.459 -1.384", "H 2.844 1.879 -2.056", "H 2.694 0.269 -2.849", "H 0.438 2.015 -1.859", "H -0.472 0.684 -1.058", "H 0.292 0.410 -2.664", "H 0.711 -1.213 -0.147", "H 1.455 -1.503 -1.760", "H 2.500 -1.318 -0.304", "H -2.501 2.578 1.591", "H -1.048 -0.717 1.608", "H 0.905 2.270 3.249", "H -0.528 2.073 2.678", "H -0.154 -1.361 3.646", "H 0.199 0.069 3.150"], "saddle 1": ["F 0.603 2.325 1.254", "Si 1.936 1.454 1.129", "F 2.799 1.560 2.469", "F 2.819 2.398 0.160", "Si -0.224 0.074 3.248", "O 1.891 0.079 0.339", "C -1.768 0.789 -0.840", "N -1.336 0.832 -2.275", "C -0.006 1.515 -2.377", "C -2.351 1.586 -3.079", "C -1.219 -0.567 -2.802", "O 2.731 -1.540 3.326", "O 0.379 -2.016 0.362", "O 1.688 -3.702 2.036", "H -0.677 -1.013 4.222", "H -0.735 1.271 4.041", "H -1.395 -0.047 2.281", "H 1.254 -0.700 0.450", "H -1.016 0.241 -0.263", "H -1.854 1.817 -0.471", "H -2.737 0.278 -0.784", "H 0.726 0.935 -1.805", "H -0.101 2.526 -1.963", "H 0.282 1.559 -3.434", "H -3.318 1.078 -2.984", "H -2.416 2.608 -2.687", "H -2.026 1.599 -4.126", "H -0.892 -0.519 -3.847", "H -2.201 -1.049 -2.730", "H -0.484 -1.107 -2.194", "H 2.854 -1.638 4.283", "H 1.952 -0.925 3.236", "H -0.499 -1.852 0.740", "H 0.804 -2.687 0.959", "H 2.141 -2.986 2.552", "H 2.399 -4.175 1.578"], "intermediate 2": ["F 2.191 -3.421 -1.517", "Si 1.595 -2.962 -0.112", "F 1.769 -4.212 0.862", "F 0.023 -2.839 -0.342", "Si 0.894 -0.030 -3.302", "O 1.946 2.081 1.344", "C -0.873 0.074 1.156", "N -1.961 0.588 0.262", "C -3.206 0.813 1.065", "C -2.238 -0.414 -0.818", "C -1.522 1.880 -0.358", "O 2.793 0.407 -0.656", "O 1.914 -0.227 2.880", "O 2.280 -1.683 0.496", "H 0.127 -1.350 -3.322", "H -0.267 0.859 -3.743", "H 1.543 -0.180 -4.678", "H 2.656 2.675 1.630", "H 0.031 -0.066 0.557", "H -1.196 -0.880 1.589", "H -0.695 0.812 1.945", "H -3.991 1.183 0.395", "H -3.506 -0.140 1.516", "H -2.988 1.552 1.845", "H -3.028 -0.017 -1.465", "H -1.317 -0.572 -1.390", "H -2.559 -1.351 -0.349", "H -1.316 2.598 0.444", "H -0.616 1.693 -0.946", "H -2.328 2.247 -1.004", "H 2.459 1.112 -0.043", "H 2.185 0.398 -1.476", "H 1.955 1.336 1.993", "H 2.682 -0.365 3.455", "H 2.521 -0.748 -0.044", "H 2.043 -0.849 2.132"], "saddle 2": ["F 2.355 2.469 0.295", "Si 3.173 1.469 -0.652", "F 4.539 2.230 -0.960", "F 2.362 1.473 -2.025", "Si 0.511 -2.216 -2.552", "O 1.222 1.601 3.033", "C -1.967 -0.884 0.557", "N -1.944 0.507 -0.003", "C -2.609 1.445 0.959", "C -2.674 0.530 -1.312", "C -0.524 0.938 -0.213", "O 1.910 -1.843 0.182", "O 0.932 -1.138 2.670", "O 3.425 0.057 -0.028", "H -0.898 -2.773 -2.599", "H 0.324 -0.968 -3.390", "H 1.184 -3.118 -3.568", "H 1.551 1.959 2.194", "H -1.469 -1.551 -0.156", "H -3.011 -1.184 0.699", "H -1.431 -0.883 1.512", "H -2.589 2.454 0.531", "H -3.643 1.113 1.111", "H -2.056 1.421 1.906", "H -2.644 1.551 -1.710", "H -2.177 -0.163 -2.000", "H -3.710 0.217 -1.137", "H -0.009 0.913 0.753", "H -0.051 0.241 -0.914", "H -0.523 1.954 -0.623", "H 2.446 -2.646 0.293", "H 1.357 -1.999 -0.846", "H 1.130 0.633 2.869", "H 1.528 -1.584 3.290", "H 2.737 -0.806 0.056", "H 1.243 -1.421 1.776"], "the products' complex": ["F 2.373 4.210 -2.144", "Si 1.487 3.157 -1.247", "F 0.528 4.433 -0.695", "F 2.473 1.876 -1.829", "Si -3.481 -1.722 1.910", "O -1.931 1.918 -0.126", "C 1.995 -1.408 -0.926", "N 0.676 -1.579 -0.232", "C 0.577 -0.592 0.891", "C 0.571 -2.971 0.313", "C -0.435 -1.342 -1.209", "O -0.288 2.637 2.066", "O 0.125 2.459 -1.937", "O 1.957 2.849 0.332", "H -3.180 -3.035 1.289", "H -3.360 -0.656 0.885", "H -4.862 -1.733 2.454", "H -0.936 2.370 1.378", "H 2.059 -0.380 -1.302", "H 2.048 -2.127 -1.752", "H 2.794 -1.600 -0.201", "H 1.396 -0.781 1.593", "H -0.390 -0.721 1.389", "H 0.657 0.417 0.476", "H 1.388 -3.127 1.028", "H -0.399 -3.078 0.811", "H 0.652 -3.678 -0.521", "H -0.346 -2.070 -2.023", "H -0.345 -0.321 -1.596", "H -1.391 -1.465 -0.688", "H 0.317 1.650 -2.433", "H 0.543 2.738 1.555", "H -2.516 -1.461 3.006", "H 2.561 2.098 0.422", "H -2.076 0.960 -0.128", "H -1.240 2.073 -0.810"], "held point 2": ["F -1.686 0.524 0.060", "Si -2.829 -0.564 -0.214", "F -3.290 -1.019 1.257", "F -4.080 0.267 -0.777", "Si -2.184 -2.380 -1.533", "O -1.853 0.251 -3.330", "C 2.972 -0.538 2.558", "N 1.674 -0.385 1.823", "C 1.541 -1.484 0.812", "C 1.647 0.943 1.125", "C 0.537 -0.460 2.797", "O -2.236 2.859 -2.422", "O 0.240 2.872 -1.750", "O 0.794 0.482 -2.491", "H -2.291 -3.581 -0.667", "H -0.783 -2.190 -1.961", "H -3.116 -2.495 -2.675", "H -2.116 1.160 -3.053", "H 3.792 -0.478 1.832", "H 2.974 -1.514 3.059", "H 3.053 0.270 3.294", "H 1.558 -2.446 1.338", "H 0.591 -1.354 0.282", "H 2.380 -1.414 0.110", "H 1.753 1.733 1.877", "H 0.691 1.039 0.599", "H 2.478 0.978 0.411", "H -0.402 -0.343 2.246", "H 0.653 0.347 3.530", "H 0.570 -1.437 3.295", "H -2.776 2.881 -1.619", "H -1.254 2.896 -2.095", "H -0.899 0.223 -3.081", "H 0.361 2.971 -0.795", "H 0.606 1.441 -2.142", "H 0.930 -0.057 -1.700"], "intermediate 3": ["F -0.449 0.585 -4.178", "Si -0.278 -0.749 -3.240", "F -0.454 -1.770 -4.585", "F 1.289 -1.208 -3.075", "Si -2.072 -1.755 -2.113", "O 0.028 0.334 -1.770", "C 0.515 -1.340 3.366", "N 0.345 -0.726 2.010", "C 0.969 -1.616 0.976", "C 1.011 0.618 1.981", "C -1.115 -0.562 1.714", "O -1.494 2.207 -0.945", "O 0.554 3.622 -0.529", "O 2.072 1.813 -1.407", "H -3.032 -2.399 -3.047", "H -2.813 -0.777 -1.273", "H -1.533 -2.807 -1.209", "H 0.916 0.856 -1.695", "H 1.587 -1.457 3.563", "H 0.017 -2.317 3.370", "H 0.059 -0.676 4.110", "H 0.473 -2.593 1.016", "H 0.828 -1.155 -0.007", "H 2.036 -1.718 1.206", "H 0.542 1.255 2.739", "H 0.880 1.051 0.984", "H 2.077 0.482 2.201", "H -1.220 -0.092 0.731", "H -1.557 0.076 2.490", "H -1.585 -1.552 1.717", "H -1.924 1.991 -0.104", "H -0.680 2.833 -0.705", "H -0.682 1.011 -1.456", "H 0.719 3.782 0.412", "H 2.478 2.141 -2.223", "H 1.494 2.612 -1.025"], "saddle 3": ["F -1.566 -3.091 0.103", "Si -2.660 -1.896 -0.163", "F -3.734 -3.012 -0.861", "F -3.660 -1.676 1.119", "Si -2.696 -0.536 -2.076", "O -1.425 -0.766 0.610", "C 2.012 0.712 0.604", "N 1.969 0.481 -0.877", "C 3.315 0.768 -1.470", "C 0.947 1.389 -1.492", "C 1.598 -0.947 -1.151", "O -1.780 1.601 1.337", "O -0.587 1.170 3.445", "O -0.129 -1.263 2.791", "H -1.561 -0.931 -2.955", "H -3.953 -0.693 -2.854", "H -2.524 0.902 -1.741", "H -1.661 0.236 0.837", "H 1.021 0.504 1.018", "H 2.289 1.758 0.783", "H 2.758 0.038 1.040", "H 4.048 0.096 -1.009", "H 3.572 1.814 -1.262", "H 3.264 0.594 -2.551", "H 1.241 2.427 -1.295", "H -0.025 1.176 -1.036", "H 0.914 1.198 -2.571", "H 0.613 -1.138 -0.713", "H 1.572 -1.096 -2.236", "H 2.355 -1.595 -0.693", "H -2.700 1.814 1.553", "H -0.923 -1.088 1.437", "H 0.220 1.703 3.483", "H -1.251 1.468 2.301", "H -0.604 -1.830 3.417", "H -0.268 -0.293 3.125"]}, "run_times": ["search by a learned potential (OrbMol-v2) plus a model of solvation (36 atoms): 1,015 s on 32 vCPUs (Intel Xeon).", "convergence of saddles, with the descents to their ends, by B3LYP-D4 in C-PCM water, in PySCF, 13 runs (36 atoms): 905 to 2,251 s each on 16 vCPUs (AMD EPYC, Intel Xeon).", "relaxation of the lowest candidates by B3LYP-D4 in C-PCM water, in PySCF, 5 runs (36 atoms): 874 to 1,900 s each on 16 vCPUs (AMD EPYC, Intel Xeon).", "vibrations by B3LYP-D4 in C-PCM water, in PySCF, 10 runs (36 atoms): 1,314 to 1,979 s each on 32 vCPUs (AMD EPYC, Intel Xeon).", "def2-TZVPD single points in PySCF, in four functionals in SMD water, and in ωB97M-V also in C-PCM and a vacuum, 12 runs (36 atoms): 1,086 to 1,616 s each on 8 vCPUs (AMD EPYC, Intel Xeon).", "search by a learned potential (OrbMol-v2) plus a model of solvation, 4 runs (3 to 8 atoms): 10 to 93 s each on 4 vCPUs (AMD EPYC).", "relaxation of the lowest candidates by B3LYP-D4 in C-PCM water, in PySCF, 4 runs (3 to 8 atoms): 15 to 35 s each on 4 vCPUs (AMD EPYC).", "vibrations by B3LYP-D4 in C-PCM water, in PySCF, 4 runs (3 to 8 atoms): 7 to 79 s each on 4 vCPUs (AMD EPYC, Intel Xeon).", "search by a learned potential (OrbMol-v2) plus a model of solvation (28 atoms): 2,044 s on 16 vCPUs (AMD EPYC).", "relaxation of the lowest candidates by B3LYP-D4 in C-PCM water, in PySCF (28 atoms): 419 s on 8 vCPUs (AMD EPYC).", "vibrations by B3LYP-D4 in C-PCM water, in PySCF (28 atoms): 659 s on 16 vCPUs (AMD EPYC).", "def2-TZVPD single points in PySCF, in four functionals in SMD water, and in ωB97M-V also in C-PCM and a vacuum, 5 runs (3 to 28 atoms): 18 to 758 s each on 4 vCPUs (AMD EPYC)."]}